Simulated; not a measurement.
{"formula": "FeTiRuO6", "space_group": "P-31c", "property": "Mössbauer parameters", "of": {"nucleus": "99Ru"}, "method": {"name": "r²SCAN", "program": "dft", "known_error": "In our tests its isomer shifts missed 11 measured ones by 0.06 mm/s on average, of a range of 1.9."}, "notes": ["The parameters are for atoms at rest. Velocities are for the γ ray of 89.4 keV. They are calculated without the U, on the structure and in the magnetic order that r²SCAN+U gave. The coupling is eQVzz, for the excited level's tabulated quadrupole moment Q of +231 mb (Stone, IAEA, INDC(NDS)-0833, 2021).", "The hyperfine field rests on the calculated magnetic order, leaves out its orbital and dipolar parts, which can be as large, and isn't given as a value. In our tests on two oxides, with parallel spins, it was 0.9 and 2.9 times the measured one.", "The isomer shift is against Ru metal, from the density at the nucleus by a straight line that is fitted to the measured shifts of 11 sites. Four of those are complex ions, which we calculated in salts of our own choice. We haven't compared this nucleus's calculated couplings with measured ones.", "The gradients are those of the magnetic state, whose order, uneven filling of the orbitals or slight distortion can give a site a gradient or an asymmetry that the structure's symmetry forbids.", "The gradient at Ru depends on how its open d shell is filled, which spin–orbit coupling, left out here, can change. In our tests on four salts of Fe with nearly degenerate d orbitals, the splittings were mostly 1.6 to 3 times too large.", "The remaining notes are on the crystal's structure and ground state.", "r²SCAN+U can choose the wrong magnetic order, or give one to a crystal that really has none."], "caution": "The crystal's structure or ground state is in some doubt; see the notes after the results.", "values": {"sites": {"Ru": {"isomer_shift_mm_per_s": 0.03, "quadrupole_coupling_mm_per_s": 0.07, "Vzz_1e21_V_per_m2": 0.86, "asymmetry": 0, "Vzz_axis": "along c", "contact_hyperfine_field_T": null}}}, "structure": {"cell": {"a": 4.961, "c": 8.775}, "sites": [["Fe", "2b", 0, 0, 0], ["Ti", "2c", "1/3", "2/3", 0.25], ["Ru", "2d", "2/3", "1/3", 0.25], ["O", "12i", -0.0012, 0.3397, 0.1294]], "relaxed_in": "r²SCAN+U (U = 2.5 eV on Fe and 1.4 eV on Ti)", "starting_structure": "a calculated one from the Alexandria database"}, "ground_state": {"method": "r²SCAN+U", "program": "dft", "energy_above_hull_meV_per_atom": 46, "magnetic_order": "ferrimagnetic"}, "notes_on_the_results": {"notes": ["At Ru the calculation gives a contact hyperfine field of +47.0 T, counted as positive along the crystal's net spin moment.", "By Löwdin's projections, Ru's d orbitals hold 5.99 electrons, and dxy + dx²−y² − (dxz + dyz)/2 − dz² is −0.01, with z along the axis of Vzz. These counts move charge from anions to cations, so they compare only between sites with like neighbours, and to about 0.03 electron. A positive imbalance makes Vzz more positive, but uneven p orbitals, which aren't counted, often outweigh it.", "The remaining notes are on the crystal's structure and ground state.", "The crystal has moments on Ru, which has no U, and in our tests on such compounds the gap in r²SCAN+U was typically a third of HSE06's.", "The ground state leaves out spin–orbit coupling, which is strong on Ru, and can change or remove the moments, and with them the order and any gap."]}, "run_times": {"this_property": ["r²SCAN single point (18 atoms, 75 k-points, spin-polarised): 14 s on 4 vCPUs (AMD EPYC).", "r²SCAN single point (18 atoms, 320 k-points, spin-polarised): 10 s on 16 vCPUs (AMD EPYC).", "r²SCAN single point with electric field gradients (18 atoms, 320 k-points, spin-polarised): 24 s on 16 vCPUs (AMD EPYC).", "r²SCAN single point (18 atoms, 320 k-points, spin-polarised): 24 s on 16 vCPUs (AMD EPYC).", "Together these used 16 vCPU-minutes."]}}